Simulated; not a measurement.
{"formula": "BaCu2(PO4)2·H2O", "space_group": "P2_12_12_1", "property": "band gap", "method": {"name": "HSE06, without phonons or spin–orbit coupling", "program": "dft", "known_error": "In our tests on nine magnetic oxides of copper, HSE06's gap was always wider than the measured one, by 1.4 eV on average."}, "notes": ["Whether the gap is direct is judged in the zone of the magnetic cell, which is twice as large as the crystal's primitive cell and folds its bands.", "Excitations within a partly filled d shell can absorb light far below this gap.", "The remaining notes are on the crystal's structure and ground state.", "r²SCAN can choose the wrong magnetic order, or give one to a crystal that really has none."], "structure": {"cell": {"a": 5.159, "b": 9.74, "c": 14.649}, "sites": [["Ba", "4a", 0.005, 0.0219, 0.4643], ["Cu", "4a", 0.0202, 0.7523, 0.2601], ["Cu", "4a", 0.1006, 0.9872, 0.7195], ["H", "4a", 0.016, 0.0817, 0.0863], ["H", "4a", 0.1391, 0.4811, 0.3524], ["P", "4a", 0.0139, 0.7761, 0.8663], ["P", "4a", 0.0197, 0.6975, 0.6233], ["O", "4a", 0.0093, 0.354, 0.8757], ["O", "4a", 0.0139, 0.0397, 0.1472], ["O", "4a", 0.0249, 0.1362, 0.9702], ["O", "4a", 0.0509, 0.8232, 0.9633], ["O", "4a", 0.0576, 0.6192, 0.8602], ["O", "4a", 0.1912, 0.1341, 0.8093], ["O", "4a", 0.2107, 0.3467, 0.1593], ["O", "4a", 0.2246, 0.8452, 0.8024], ["O", "4a", 0.245, 0.6794, 0.1686]], "relaxed_in": "r²SCAN", "starting_structure": "a measured one from the Crystallography Open Database"}, "values": {"band_gap_eV": 3.99, "gap_type": "indirect, but nearly direct", "least_direct_gap_eV": 4.02, "sizes_of_the_largest_moments_within_atomic_spheres_μB": {"Cu": 0.77}}, "ground_state": {"method": "r²SCAN", "program": "dft", "energy_above_hull_meV_per_atom": 0, "band_gap_eV": 1.74, "magnetic_order": "antiferromagnetic"}, "run_times": {"this_property": ["HSE06 single point with band energies (128 atoms, 4 k-points, bands at 1 k-point, spin-polarised): 2.5 min on 32 vCPUs (AMD EPYC)."]}}